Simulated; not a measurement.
{"formula": "C34H32N4O8Zn2", "space_group": "P-1", "property": "refractive index and optical absorption", "method": {"name": "r²SCAN+rVV10 by independent particles, moved to HSE06's gap, without excitons, local fields, phonons or spin–orbit coupling", "program": "dft", "known_error": "In our tests on 54 crystals with direct gaps over 1.2 eV, it missed the refractive index measured below the gap by 3% on average, while Abbe numbers were about a quarter too high, and absorption near the edge was often only half the measured."}, "notes": ["Local fields would lower the index and the absorption most for light polarised perpendicular to its layers. In our tests on four layered semiconductors, that index less the one within the layers was 0.2 to 0.6 too high, so a large birefringence may be half the real one, and a small one many times too small or of the wrong sign.", "Coordinates of k are in the reciprocal axes of the conventional cell.", "The remaining notes are on the crystal's structure and ground state.", "The gap in r²SCAN+rVV10 is typically 20 to 30% too narrow, by our tests."], "structure": {"cell": {"a": 7.748, "b": 10.185, "c": 10.252, "alpha": 91.76, "beta": 107.42, "gamma": 106.31}, "sites": [["N", "2i", 0.1339, 0.0297, 0.1364], ["N", "2i", 0.2737, 0.8369, 0.5912], ["H", "2i", 0.0378, 0.8202, 0.0494], ["H", "2i", 0.0425, 0.8669, 0.8188], ["H", "2i", 0.0533, 0.9191, 0.5625], ["H", "2i", 0.1176, 0.893, 0.2886], ["H", "2i", 0.1103, 0.5234, 0.0902], ["H", "2i", 0.156, 0.0457, 0.875], ["H", "2i", 0.1787, 0.0718, 0.3442], ["H", "2i", 0.1801, 0.6699, 0.9123], ["H", "2i", 0.2274, 0.2764, 0.8969], ["H", "2i", 0.2711, 0.9139, 0.0565], ["H", "2i", 0.2787, 0.3267, 0.2297], ["H", "2i", 0.2648, 0.1618, 0.6405], ["H", "2i", 0.383, 0.794, 0.2882], ["H", "2i", 0.4655, 0.4297, 0.37], ["H", "2i", 0.4845, 0.2285, 0.081], ["H", "2i", 0.4915, 0.2299, 0.3736], ["Zn", "2i", 0.1003, 0.6426, 0.5214], ["C", "2i", 0.054, 0.9527, 0.8912], ["C", "2i", 0.128, 0.9217, 0.0371], ["C", "2i", 0.2008, 0.997, 0.277], ["C", "2i", 0.2049, 0.4616, 0.3529], ["C", "2i", 0.2067, 0.9442, 0.5959], ["C", "2i", 0.2482, 0.4333, 0.6996], ["C", "2i", 0.2554, 0.5654, 0.09], ["C", "2i", 0.2946, 0.6497, -0.0077], ["C", "2i", 0.3252, 0.0779, 0.6393], ["C", "2i", 0.3411, 0.4313, 0.2851], ["C", "2i", 0.3741, 0.3207, 0.9021], ["C", "2i", 0.3984, 0.5318, 0.1902], ["C", "2i", 0.4085, 0.0097, 0.3214], ["C", "2i", 0.4132, 0.4087, 0.8057], ["C", "2i", 0.4614, 0.8599, 0.6324], ["C", "2i", 0.4791, 0.8984, 0.3195], ["C", "2i", 0.4818, 0.7069, -0.0042], ["O", "2i", 0.0797, 0.359, 0.3688], ["O", "2i", 0.1039, 0.3294, 0.6461], ["O", "2i", 0.2322, 0.5856, 0.395], ["O", "2i", 0.2624, 0.5542, 0.6698]], "relaxed_in": "r²SCAN+rVV10", "starting_structure": "a measured one from the Crystallography Open Database"}, "values": {"refractive_index_at_long_wavelengths": 1.73, "electronic_permittivity": 3.01, "refractive_index_at_589_nm": 1.77, "refractive_index_at_589_nm_by_polarisation": {"at 23° from c": 1.63, "at 21° from b": 1.8, "perpendicular to the bc plane": 1.86}, "birefringence_at_long_wavelengths": 0.201, "birefringence_at_589_nm": 0.223, "abbe_number": 30, "onset_of_direct_absorption_at_1_per_μm_eV": 4.23, "onset_above_band_gap_eV": 0.02, "onset_of_direct_absorption_at_10_per_μm_eV": 5.39, "direct_absorption_at_589_nm_per_μm": 0, "efficiency_of_an_ideal_solar_cell_0.5_μm_thick_by_direct_absorption_percent": 0.0}, "ground_state": {"method": "r²SCAN+rVV10", "program": "dft", "energy_above_hull_meV_per_atom": 169, "magnetic_order": "none"}, "notes_on_the_results": {"notes": ["Every transition is moved up by 1.05 eV, which makes the least direct gap 4.23 eV, as in HSE06. That is also its band gap, to within 0.02 eV.", "The transition across r²SCAN+rVV10's least direct gap, at the zone-boundary point k = (−0.5, 0.5, 0.5), is weak: its Kane energy 2|p|²/m is 0.13 eV, as a mean over polarisations. That is summed over the 2 transitions within about 0.03 eV of the lowest. The first transition at that point whose mean Kane energy is 1 eV or more lies 1.46 eV higher.", "Some polarisation reaches 1 per μm at 4.23 eV, and at 4.76 eV all of them do, a spread of 0.53 eV. The first polarisation lies at 10° from a and the last nearly perpendicular to the ac plane, 86° apart. In between, the strongest absorption falls back to 0.08 per μm, at 4.36 eV.", "Up to 11 eV, the mean ε₂, smoothed by 0.1 eV, has peaks of 4.7 at 5.8 eV, 2.4 at 7.2 eV and 2.2 at 8.2 eV.", "The onsets share the error of HSE06's gap. In our tests on crystals other than halides to which it gave 4 to 6 eV, HSE06 missed 14 measured band gaps by 0.4 eV on average, nearly always too narrow, and 28 edges of absorption by as much, either way."]}, "run_times": {"this_property": ["HSE06 single point with band energies (80 atoms, 12 k-points, bands at 6 k-points): 36 s on 32 vCPUs (AMD EPYC).", "r²SCAN+rVV10 single point with independent-particle optics (80 atoms, 36 k-points, 314 bands, k·p interpolation between the k-points): 61 s on 16 vCPUs (AMD EPYC).", "r²SCAN+rVV10 single point with independent-particle optics (80 atoms, 36 k-points, 1 k-point for the optics, 109 empty bands): 56 s on 16 vCPUs (AMD EPYC).", "Together these used 50 vCPU-minutes."]}}